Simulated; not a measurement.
{"formula": "Au4Sn3", "space_group": "I-43d", "property": "Bader charges", "method": {"name": "r²SCAN, with Bader's analysis of the density", "program": "our DFT code", "known_error": "In our tests on over 100 crystals, our DFT code's and VASP's mean charges of an element differed by 0.01 e in the median, and by about 0.3 e at most, in perchlorates, where our DFT code's match a calculation with all the electrons."}, "notes": ["A Bader charge is not an oxidation state: in a salt it's usually smaller, and in an alloy it also counts how the atoms share the space.", "Our own script averages the atoms' charges, and gives any maximum of the density on a bond between two like atoms of a non-metal or metalloid to those atoms.", "Electrons between the atoms, as in an electride, count as an atom's unless the density has a maximum there.", "The values leave out spin–orbit coupling."], "values": {"mean_charges_e": {"Au": -0.58, "Sn": 0.77}, "mean_basin_volumes_Å3": {"Au": 23.1, "Sn": 19.2}}, "structure": {"cell": {"a": 8.435}, "sites": [["Au", "16c", 0.0853, 0.0853, 0.0853], ["Sn", "12a", 0.375, 0, 0.25]], "relaxed_in": "r²SCAN", "starting_structure": "a calculated one from the Alexandria database"}, "ground_state": {"method": "r²SCAN", "program": "our DFT code", "energy_above_hull_meV_per_atom": 83, "magnetic_order": "none"}, "run_times": {"this_property": ["Our DFT code, r²SCAN single point with Bader charges (14 atoms, 7×7×7 k-mesh): 51 s on 4 vCPUs (Intel Xeon)."]}}